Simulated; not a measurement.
{"formula": "Cs2RbCa2Cl7", "space_group": "I4/mmm", "property": "orbital make-up of the electronic states", "method": {"name": "r²SCAN+rVV10, with Löwdin's projections of the states", "program": "our DFT code", "known_error": "In our tests on 61 crystals, our DFT code and VASP agreed within 0.05 eV on a centre and 1 point on a share nine times in ten, but another choice of orbitals often changes a share by 10 to 60% of itself, and typically moves a centre by 0.1 eV, or by 0.3 for an early metal's d and 0.7 for a metal's p."}, "notes": ["Our DFT code projects the states on free atoms' orbitals, made orthogonal by Löwdin's method, and our own script averages over energy, so counts and shares are approximate.", "A shell's centre is the mean energy of the middle 80% of its filled states, over all its element's atoms, and its marks are the means around their 10% and 90% points. Its count includes its share of the bonds, so a formally empty shell has one too.", "Energies are from the valence-band top, and states are counted down to −17 eV. A shell may have gaps between its marks, so its centre is a mean and needn't be a level. Weight in a distant band can pull a mark far out, and the centre too.", "The shares of the highest filled and the lowest empty state are means over any states that are degenerate with them. Those within 0.3 eV can differ, since a flatter band nearby can outweigh that state.", "The empty d shell of Ca is projected on for the shares, and not for the counts.", "The empty d shell of Cs isn't projected on, so the other atoms' shares take in part of that weight.", "The d shell of Ca is wide enough to take in part of the neighbours' states, so its weight in the filled states can be too high.", "These states are calculated without spin–orbit coupling, which would split Cs 5p and Rb 4p.", "The remaining notes are on the crystal's structure and ground state.", "The gap of a halide in r²SCAN+rVV10 is typically 25 to 35% too narrow, by our tests."], "caution": "Some of these results are doubtful; see the notes after them.", "structure": {"cell": {"a": 5.331, "c": 27.637}, "sites": [["Cs", "4e", 0, 0, 0.1821], ["Rb", "2a", 0, 0, 0], ["Ca", "4e", 0, 0, 0.4027], ["Cl", "2b", 0, 0, 0.5], ["Cl", "4e", 0, 0, 0.3054], ["Cl", "8g", 0, 0.5, 0.0928]], "relaxed_in": "r²SCAN+rVV10", "starting_structure": "a calculated one from the Alexandria database"}, "values": {"filled_shells": {"Cs 5p": {"electrons_per_atom": 6.0, "centre_eV": -5.93, "lower_mark_eV": -6.0, "upper_mark_eV": -5.9}, "Rb 4p": {"electrons_per_atom": 6.0, "centre_eV": -8.68, "lower_mark_eV": -8.7, "upper_mark_eV": -8.7}, "Cl 3p": {"electrons_per_atom": 5.8, "centre_eV": -0.91, "lower_mark_eV": -1.8, "upper_mark_eV": -0.2}}, "shares_within_0.3_eV_of_the_valence_band_top_percent": {"Cl 3p": 98, "the rest": 1}, "shares_within_0.3_eV_of_the_conduction_band_bottom_percent": {"Cl 3p": 2, "Ca 3d": 1, "the rest": 98}, "shares_of_the_highest_filled_state_percent": {"Cl 3p": 100}, "shares_of_the_lowest_empty_state_percent": {"the rest": 99}}, "ground_state": {"method": "r²SCAN+rVV10", "program": "our DFT code", "energy_above_hull_meV_per_atom": 19, "magnetic_order": "none"}, "notes_on_the_results": {"notes": ["The highest energy at which Cs 5p holds most of the states is −5.86 eV, and the next band begins 3.20 eV above that. The highest energy at which Rb 4p holds most of the states is −8.66 eV, and the next band begins 2.60 eV above that.", "The rest of the states lies in shells that aren't named, such as most elements' outer s, or in no orbital, as between the atoms. At the conduction-band bottom it is so large that the named shells are a poor description. Most metals' empty p shells aren't projected on, so their neighbours' counts and shares take in part of that weight."]}, "run_times": {"this_property": ["Our DFT code, r²SCAN+rVV10 single point with density of states, 2 runs (12 atoms, 5×5×5 k-mesh, 11×11×11 k-mesh for the density of states): 33 to 49 s each on 16 vCPUs (Intel Xeon).", "Of these, the runs added for the analysis of the shells (methods run: r²SCAN+rVV10) used 8.8 vCPU-minutes.", "Of these, the runs added for the analysis of the band edges (methods run: r²SCAN+rVV10) used 13 vCPU-minutes.", "A calculation may also rest on runs that weren't added for it."]}}